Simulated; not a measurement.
{"formula": "Fe2Ni", "space_group": "C2/m", "property": "orbital make-up of the electronic states", "method": {"name": "r²SCAN, with Löwdin's projections of the states", "program": "our DFT code", "known_error": "In our tests on 61 crystals, our DFT code and VASP agreed within 0.05 eV on a centre and 1 point on a share nine times in ten, but another choice of orbitals often changes a share by 10 to 60% of itself, and typically moves a centre by 0.1 eV, or by 0.3 for an early metal's d and 0.7 for a metal's p."}, "notes": ["Our DFT code projects the states on free atoms' orbitals, made orthogonal by Löwdin's method, and our own script averages over energy, so counts and shares are approximate.", "A shell's centre is the mean energy of the middle 80% of its filled states, over all its element's atoms, and its marks are the means around their 10% and 90% points. Its count includes its share of the bonds, so a formally empty shell has one too.", "Energies are from the Fermi level, and states are counted down to −12 eV. A shell may have gaps between its marks, so its centre is a mean and needn't be a level. Weight in a distant band can pull a mark far out, and the centre too.", "Densities of states are of both spins, and are converged to about 5%, except beside narrow peaks and in dips. Those at the Fermi level are averaged over about 0.1 eV, so beside a steep edge they take in its tail.", "The rest of the states lies in shells that aren't named, such as most elements' outer s, or in no orbital, as between the atoms. Most metals' empty p shells aren't projected on, so their neighbours' counts and shares take in part of that weight.", "The remaining notes are on the crystal's structure and ground state.", "r²SCAN puts the magnetic metals Cr, Fe and Co too low in energy beside many of their compounds, so one that has been made can seem unstable, most of all where that element is among its competing phases.", "r²SCAN can give a metal moments that are too large, or that the real one lacks, and can choose the wrong order."], "caution": "The crystal's structure or ground state is in some doubt; see the notes after the results.", "structure": {"cell": {"a": 8.674, "b": 2.992, "c": 5.607, "beta": 108.73}, "sites": [["Fe", "4i", 0.0029, 0, 0.2524], ["Fe", "4i", 0.3318, 0, 0.9131], ["Ni", "4i", 0.3383, 0, 0.4151]], "relaxed_in": "r²SCAN", "starting_structure": "a calculated one from the Alexandria database"}, "values": {"filled_shells": {"Fe 3d": {"electrons_per_atom": 6.7, "centre_eV": -2.91, "lower_mark_eV": -5.0, "upper_mark_eV": -1.1}, "Ni 3d": {"electrons_per_atom": 8.8, "centre_eV": -2.51, "lower_mark_eV": -4.3, "upper_mark_eV": -1.0}}, "states_at_the_fermi_level_per_eV_per_atom": 0.59, "mean_states_per_eV_per_atom_in_ranges_from_the_fermi_level": {"−1.5 to 0 eV": 0.97, "−0.3 to 0 eV": 0.69, "0 to 0.3 eV": 0.6, "0 to 1.5 eV": 0.75}, "shares_at_the_fermi_level_percent": {"Fe 3d": 49, "Ni 3d": 33, "the rest": 18}, "states_at_the_fermi_level_per_eV_per_atom_of_its_element": {"Fe 3d": 0.43, "Ni 3d": 0.59}}, "ground_state": {"method": "r²SCAN", "program": "our DFT code", "energy_above_hull_meV_per_atom": 38, "magnetic_order": "ferromagnetic"}, "notes_on_the_results": {"notes": ["Within 1.5 eV of the Fermi level the density of states, per eV and atom and averaged over about 0.1 eV, is highest (1.87) at −1.40 eV. Within 1.5 eV of the Fermi level it is lowest (0.55) at +1.05 eV.", "The remaining notes are on the crystal's structure and ground state.", "The crystal's relaxation moved far from the starting structure."]}, "run_times": {"this_property": ["Our DFT code, r²SCAN single point with density of states (6 atoms, 1,183 k-points, 6,877-point k-mesh for the density of states, spin-polarised): 1.7 min on 16 vCPUs (Intel Xeon)."]}}